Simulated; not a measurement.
{"formula": "Pd2IrO6", "space_group": "Pnnm", "property": "band gap", "method": {"name": "HSE06, without phonons or spin–orbit coupling", "program": "dft", "known_error": "In our tests HSE06 and r²SCAN disagreed on which magnets are half-metals, as on Co₂MnSi and Co₂FeSi, and we have no test of one spin's gap against measurement."}, "notes": ["HSE06 exaggerates a metal's splitting of the spins, and can make a half-metal of one that really has no such gap, or no moments.", "The calculation keeps the crystal's symmetry, so it could miss a gap that needs orbitals or charges to order, or atoms to pair.", "Spin–orbit coupling, which is left out, can open a gap in a partly filled 4d or 5d shell.", "An atomic sphere holds only a third to three quarters of a 4d or 5d ion's spin.", "The remaining notes are on the crystal's structure and ground state.", "Without a U, r²SCAN can turn an insulating oxide or halide with moments into a metal.", "The magnetic orders were compared without spin–orbit coupling, which is strong on Ir, and can change which is lowest.", "r²SCAN can give a metal moments that are too large, or that the real one lacks, and can choose the wrong order."], "caution": "The crystal's structure or ground state is in some doubt; see the notes after the results.", "values": {"band_gap_eV": 0.0, "gap_of_one_spin_eV": 0.89, "sizes_of_the_largest_moments_within_atomic_spheres_μB": {"Ir": 0.47}}, "structure": {"cell": {"a": 4.442, "b": 4.605, "c": 9.341}, "sites": [["Pd", "4e", 0, 0, 0.3335], ["Ir", "2a", 0, 0, 0], ["O", "4g", 0.2623, 0.3347, 0], ["O", "8h", 0.2307, 0.8483, 0.1649]], "relaxed_in": "r²SCAN", "starting_structure": "a calculated one from the Alexandria database"}, "ground_state": {"method": "r²SCAN", "program": "dft", "energy_above_hull_meV_per_atom": 0, "band_gap_eV": 0.0, "band_gap_with_spin_orbit_eV": 0.0, "magnetic_order": "ferromagnetic", "kind_of_order_is_decided_in_this_method": false}, "notes_on_the_results": {"notes": ["The valence and conduction bands overlap, by at least 0.07 eV.", "It is a half-metal in HSE06: the majority spin has a gap of 0.89 eV, with the Fermi level about 0.4 eV above the gap's lower edge.", "In r²SCAN it isn't a half-metal.", "The remaining notes are on the crystal's structure and ground state.", "The crystal's relaxation began in space group P4_2/mnm with 18 atoms in the primitive cell, and didn't keep that symmetry.", "The magnetic order is undecided, since the lowest states are too close to rank with confidence."]}, "run_times": {"this_property": ["HSE06 single point with band energies, 2 runs (18 atoms, 72 k-points, bands at 17 k-points, spin-polarised): 1.9 min each on 16 vCPUs (AMD EPYC).", "PBEsol+U single point, 5 runs (18 atoms, 18 k-points, spin-polarised): 11 to 16 s each on 4 vCPUs (AMD EPYC), summing to 75 s.", "PBEsol+U search for the lowest filling of the orbitals (18 atoms, 18 k-points, spin-polarised, light settings): 86 s on 4 vCPUs (AMD EPYC).", "Together these used 71 vCPU-minutes."]}}